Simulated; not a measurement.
{"formula": "KLiTlBi", "space_group": "R3m", "property": "spin–orbit splittings at the band edges", "method": {"name": "r²SCAN with spin–orbit coupling", "program": "dft", "known_error": "In our tests on 11 semiconductors with no atom heavier than tellurium, r²SCAN's split-off energies were typically 5% under the measured ones (in Carrier and Wei, arXiv:cond-mat/0403409), while its gaps are usually too narrow, and its spin splittings have had only one test against measurement (Sakano et al., arXiv:1205.3005)."}, "notes": ["The bands, and so the gap, were made self-consistent with spin–orbit coupling, with no atom moved.", "The remaining notes are on the crystal's structure and ground state.", "Without spin–orbit coupling, the gap in r²SCAN+rVV10 of a compound of Pb, Bi or Po can be far wider than the real one, as it is in PbTe and Bi₂Te₃.", "With spin–orbit coupling a gap in r²SCAN+rVV10 is usually too narrow, so it needn't be nearer the real one than the gap without."], "structure": {"cell": {"a": 4.833, "c": 19.383}, "sites": [["K", "3a", 0, 0, 0], ["Li", "3a", 0, 0, 0.2009], ["Tl", "3a", 0, 0, 0.7847], ["Bi", "3a", 0, 0, 0.5409]], "relaxed_in": "r²SCAN+rVV10", "starting_structure": "a calculated one from the Alexandria database"}, "values": {"r²SCAN_gap_without_the_coupling_eV": 0.26, "r²SCAN_gap_with_the_coupling_eV": 0.0}, "ground_state": {"method": "r²SCAN+rVV10", "program": "dft", "energy_above_hull_meV_per_atom": 27, "magnetic_order": "none"}, "notes_on_the_results": {"notes": ["With the coupling any gap is under 0.05 eV in this functional, so there are no band edges to tell of.", "The remaining notes are on the crystal's structure and ground state.", "Spin–orbit coupling takes the ground state's density of states at the Fermi level from 0.00 to 0.06 per eV per atom."]}, "run_times": {"this_property": ["r²SCAN single point, 2 runs (4 atoms): 9 s (108 k-points) and 13 s (320 k-points) on 4 vCPUs (Intel Xeon).", "r²SCAN single point with band energies, 3 runs (4 atoms, 196 k-points): from 11 s (bands at 45 k-points) to 32 s (bands at 153 k-points) on 4 vCPUs (Intel Xeon), summing to 55 s.", "r²SCAN+SOC single point with band energies (4 atoms, 196 k-points, with a search for the band edges over many further k-points): 17 s on 16 vCPUs (Intel Xeon).", "Together these used 9.7 vCPU-minutes."]}}